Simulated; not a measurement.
{"formula": "MnSb", "space_group": "P6_3/mmc", "property": "orbital make-up of the electronic states", "method": {"name": "r²SCAN, with Löwdin's projections of the states", "program": "our DFT code", "known_error": "In our tests on 61 crystals, our DFT code and VASP agreed within 0.05 eV on a centre and 1 point on a share nine times in ten, but another choice of orbitals often changes a share by 10 to 60% of itself, and typically moves a centre by 0.1 eV, or by 0.3 for an early metal's d and 0.7 for a metal's p."}, "notes": ["Our DFT code projects the states on free atoms' orbitals, made orthogonal by Löwdin's method, and our own script averages over energy, so counts and shares are approximate.", "A shell's centre is the mean energy of the middle 80% of its filled states, over all its element's atoms, and its marks are the means around their 10% and 90% points. Its count includes its share of the bonds, so a formally empty shell has one too.", "Energies are from the Fermi level, and states are counted down to −12 eV, or −17 for Sb 5s and Sb 5p. A shell may have gaps between its marks, so its centre is a mean and needn't be a level. Weight in a distant band can pull a mark far out, and the centre too.", "Densities of states are of both spins, and are converged to about 5%, except beside narrow peaks and in dips. Those at the Fermi level are averaged over about 0.1 eV, so beside a steep edge they take in its tail.", "The rest of the states lies in shells that aren't named, such as most elements' outer s, or in no orbital, as between the atoms. Most metals' empty p shells aren't projected on, so their neighbours' counts and shares take in part of that weight.", "These states are calculated without spin–orbit coupling, which would split Sb 5p.", "The remaining notes are on the crystal's structure and ground state.", "r²SCAN can give a metal moments that are too large, or that the real one lacks, and can choose the wrong order.", "r²SCAN's large moments on Mn made several metals' volumes over 5% too large in our tests."], "structure": {"cell": {"a": 4.147, "c": 5.804}, "sites": [["Mn", "2a", 0, 0, 0], ["Sb", "2c", "1/3", "2/3", 0.25]], "relaxed_in": "r²SCAN", "starting_structure": "a measured one from the Crystallography Open Database"}, "values": {"filled_shells": {"Mn 3d": {"electrons_per_atom": 5.6, "centre_eV": -3.39, "lower_mark_eV": -4.6, "upper_mark_eV": -1.5}, "Sb 5s": {"electrons_per_atom": 1.8, "centre_eV": -9.72, "lower_mark_eV": -11.0, "upper_mark_eV": -5.2}, "Sb 5p": {"electrons_per_atom": 3.8, "centre_eV": -3.24, "lower_mark_eV": -5.5, "upper_mark_eV": -1.1}}, "states_at_the_fermi_level_per_eV_per_atom": 0.41, "mean_states_per_eV_per_atom_in_ranges_from_the_fermi_level": {"−1.5 to 0 eV": 0.42, "−0.3 to 0 eV": 0.37, "0 to 0.3 eV": 0.43, "0 to 1.5 eV": 0.83}, "shares_at_the_fermi_level_percent": {"Mn 3d": 50, "Sb 5p": 37, "Sb 5s": 3, "the rest": 10}, "states_at_the_fermi_level_per_eV_per_atom_of_its_element": {"Mn 3d": 0.41, "Sb 5s": 0.025, "Sb 5p": 0.3}}, "ground_state": {"method": "r²SCAN", "program": "our DFT code", "energy_above_hull_meV_per_atom": 0, "magnetic_order": "ferromagnetic"}, "notes_on_the_results": {"notes": ["Within 1.5 eV of the Fermi level the density of states, per eV and atom and averaged over about 0.1 eV, is highest (1.83) at +1.40 eV. Within 1.5 eV of the Fermi level it is lowest (0.32) at −0.80 eV."]}, "run_times": {"this_property": ["Our DFT code, r²SCAN single point with density of states (4 atoms, 600 k-points, 3,888-point k-mesh for the density of states, spin-polarised): 18 s on 4 vCPUs (AMD EPYC)."]}}